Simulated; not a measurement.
{"material": "Mg(0001) on LaScO₃(001) (orthorhombic perovskite structure)", "family": "metal films on oxides and halides", "design": {"metal": "Mg(0001)", "substrate": "LaScO3(001)"}, "interface": "Mg(0001) on LaScO₃(001) (orthorhombic perovskite structure)", "metal_structure": "hcp", "model": "A clean film on a clean face, at 0 K. It is strained to a common cell with at least six of its atoms to a layer, and never to a smaller one or a multiple of that, even where the two lattices match, so it usually meets the face at many different sites. The work of adhesion is the work to part them, or twice the metal's surface energy if that is less. The contact angle follows from it by the Young–Dupré equation.", "method": "r²SCAN+rVV10 with PAW at 450 eV, in the DFT code. The learned potential PET-MAD searched for the face's reconstruction and the film's placing, and DFT relaxed the lowest that it found, with the ceramic's lower half held and the film's outer layers rigid. There is no dipole correction. Each material's crystal and surface energy, and an insulator's band edges, were calculated once beforehand, and aren't among this design's timed runs.", "check_against_measurements": {"summary": "The work of adhesion was compared with published wetting, mostly read at second hand (Harding 1970, Ogino 1973, Li 1992, Gladkikh 2015, and others). Nearly all is of liquid drops, whose works were divided by 0.78, the median ratio of the liquids' measured tensions to the calculated surface energies. On 46 pairs, changes were 0.73 J/m² off, against 0.84 for predicting none, but changes of substrate alone were no better than predicting none, and Fe, Co and Ni on silica came out about 1 J/m² too low. So the least change is supported only for a change of metal. A single contact angle, fitted to all pairs, does better, at 0.60. Pairs that reacted in the laboratory were left out, though some are allowed here, such as Ti on MgO. The angle was not scored, and the height and the barrier are unchecked. Three pairs that were found later, on Y₂O₃ and BaTiO₃, were missed by 0.4 to 0.6 J/m², and leave those figures nearly as they are. Only 16 of the listed crystals were compared, so the rest are unchecked, as are films of Sb, Bi and compounds.", "properties": {"work of adhesion": {"bar": "missed, with an error in a change of 0.73 J/m² where at most 0.45 was allowed, and 73% of signs right where 80% were needed", "least_change_taken_as_resolved": "0.8 J/m²"}}, "failed": {"a work of adhesion's change between two substrates": "an error in a change of 0.68 J/m², against a bar of 0.45 and 0.60 for predicting no change"}}, "work_of_adhesion_J_per_m2": 1.01, "work_to_part_J_per_m2": 1.01, "work_to_part_before_sides_relax_J_per_m2": 1.77, "work_to_part_by_PET_MAD_J_per_m2": 0.91, "given_back_as_sides_relax_J_per_m2": {"film": 0.22, "ceramic": 0.54}, "contact_angle_degrees": 59, "metal_surface_energy_J_per_m2": 0.66, "ceramic_surface_energy_mean_of_both_faces_J_per_m2": 1.52, "first_layer_above_highest_ceramic_atom_angstrom": 1.7, "first_layer_to_nearest_ceramic_atom": {"Mg–O": {"least_angstrom": 2.02, "mean_angstrom": 2.59, "film_atoms": 11, "film_atoms_near_the_least": 7, "near_means_within_angstrom": 0.35}, "Mg–La": {"least_angstrom": 3.24, "mean_angstrom": 3.57, "film_atoms": 11, "film_atoms_near_the_least": 7, "near_means_within_angstrom": 0.35}, "Mg–Sc": {"least_angstrom": 3.05, "mean_angstrom": 3.57, "film_atoms": 11, "film_atoms_near_the_least": 5, "near_means_within_angstrom": 0.35}}, "in_the_top_angstrom_of_a_cell_of_the_bare_face": "3 O, 2 La and 2 Sc", "area_angstrom2": 93.2, "film_principal_strains": [0.0185, -0.052], "angle_as_laid_between_film_shortest_in_plane_bond_and_face_shortest_repeat_degrees": 13.1, "k_mesh": [3, 2, 1], "electron_barrier_with_HSE06_edges_eV": 1.42, "ceramic_HSE06_gap_on_its_mesh_eV": 5.86, "barrier_range_over_the_middle_atoms_eV": 0.5, "barrier_definition": "The bulk's HSE06 conduction edge, lined up on the electrostatic potential at the slab's middle atoms, less the slab's r²SCAN+rVV10 Fermi level. The range is the span of those atoms' line-ups. That span is between single sites of a thin, relaxed slab, and isn't the mean's error. In 173 test designs the innermost atoms alone moved the mean by at most about 0.25 eV.", "bulk_HSE06_and_r2SCAN_edges_seconds_on_16_CPUs": 309, "crystals": ["LaScO₃ is indexed in Pnma, with a = 5.776 Å, b = 8.071 Å, c = 5.665 Å, as DFT relaxed it. It started from the Crystallography Open Database's entry 1532823, which PET-MAD relaxed first."], "structure_relaxed_by_PET_MAD": {"cell_angstrom": [[0.0, 8.071, 0.0], [-11.551, 0.0, 0.0], [0.0, 0.0, 31.144]], "elements": ["O", "O", "O", "O", "O", "O", "La", "La", "Sc", "Sc", "Sc", "Sc", "La", "La", "O", "O", "O", "O", "O", "O", "O", "O", "O", "O", "O", "O", "La", "La", "Sc", "Sc", "Sc", "Sc", "La", "La", "O", "O", "O", "O", "O", "O", "O", "O", "O", "O", "O", "O", "La", "La", "Sc", "Sc", "Sc", "Sc", "La", "La", "O", "O", "O", "O", "O", "O", "O", "O", "O", "O", "O", "O", "La", "La", "Sc", "Sc", "Sc", "Sc", "La", "La", "O", "O", "O", "O", "O", "O", "Mg", "Mg", "Mg", "Mg", "Mg", "Mg", "Mg", "Mg", "Mg", "Mg", "Mg", "Mg", "Mg", "Mg", "Mg", "Mg", "Mg", "Mg", "Mg", "Mg", "Mg", "Mg", "Mg", "Mg", "Mg", "Mg", "Mg", "Mg", "Mg", "Mg", "Mg", "Mg", "Mg", "Mg", "Mg", "Mg", "Mg", "Mg", "Mg", "Mg", "Mg", "Mg", "Mg", "Mg"], "positions_angstrom": [[-2.062, 4.114, 5.5], [-7.838, 4.114, 5.5], [-2.063, 8.003, 5.502], [-7.838, 8.003, 5.502], [-11.281, 2.022, 5.806], [-5.505, 2.022, 5.806], [-3.078, 6.058, 6.321], [-8.854, 6.058, 6.321], [-6.022, 0.083, 6.372], [-0.246, 0.083, 6.372], [-6.022, 3.96, 6.371], [-0.246, 3.96, 6.371], [-3.091, 2.023, 6.149], [-8.867, 2.023, 6.149], [-5.626, 6.058, 6.53], [-11.402, 6.058, 6.53], [-4.145, 3.757, 7.514], [-9.921, 3.757, 7.514], [-4.145, 0.295, 7.516], [-9.921, 0.295, 7.516], [-1.11, 3.684, 8.126], [-6.886, 3.684, 8.126], [-1.109, 0.357, 8.128], [-6.885, 0.357, 8.128], [-2.651, 6.056, 8.607], [-8.427, 6.056, 8.607], [-5.522, 2.021, 9.157], [-11.298, 2.021, 9.157], [-2.899, 8.07, 9.166], [-8.675, 8.07, 9.166], [-2.899, 4.042, 9.165], [-8.675, 4.042, 9.165], [-0.192, 6.056, 9.18], [-5.967, 6.056, 9.18], [-3.073, 2.02, 9.693], [-8.848, 2.02, 9.693], [-4.596, 4.453, 10.339], [-10.372, 4.453, 10.339], [-4.596, 7.654, 10.339], [-10.372, 7.654, 10.339], [-1.72, 4.436, 10.89], [-7.511, 4.412, 10.928], [-1.721, 7.68, 10.897], [-7.511, 7.694, 10.922], [-0.195, 2.018, 11.56], [-5.983, 2.019, 11.525], [-3.15, 6.055, 11.922], [-8.87, 6.059, 11.953], [-5.786, 8.073, 12.048], [-0.006, 8.057, 11.986], [-5.782, 4.03, 12.044], [-0.008, 4.057, 11.977], [-2.67, 2.009, 12.008], [-8.409, 2.016, 12.043], [-5.595, 6.051, 12.574], [-11.305, 6.057, 12.491], [-4.035, 3.593, 13.156], [-9.853, 3.63, 13.206], [-4.015, 0.39, 13.125], [-9.857, 0.436, 13.242], [-1.12, 3.702, 13.753], [-6.953, 3.648, 13.824], [-1.11, 0.285, 13.792], [-6.964, 0.434, 13.801], [-2.645, 6.025, 14.289], [-8.471, 6.077, 14.364], [-5.489, 2.011, 14.945], [0.209, 2.029, 14.685], [-2.94, -0.052, 14.829], [-8.706, 0.041, 14.905], [-2.891, 4.017, 14.826], [-8.723, 4.06, 14.843], [-0.193, 6.09, 14.768], [-5.954, 6.021, 14.913], [-2.984, 1.959, 15.375], [-8.988, 2.078, 15.455], [-4.632, 4.302, 15.825], [-10.494, 4.499, 16.076], [-4.738, 7.773, 15.767], [-10.383, 7.572, 16.084], [-8.73, 10.455, 17.425], [-7.532, 7.757, 18.081], [-7.105, 12.915, 18.073], [-11.82, 11.929, 17.567], [-11.137, 8.544, 17.688], [-9.741, 14.038, 17.282], [-15.581, 12.518, 17.708], [-13.982, 9.856, 17.339], [-13.35, 14.638, 17.928], [-17.438, 10.209, 18.347], [-16.16, 7.576, 17.734], [-10.206, 11.971, 20.266], [-9.231, 9.043, 20.31], [-8.22, 14.222, 20.572], [-13.417, 12.706, 20.369], [-12.346, 9.781, 20.331], [-11.309, 6.791, 20.282], [-16.615, 13.486, 20.363], [-15.428, 10.524, 20.417], [-14.474, 7.597, 20.499], [-7.184, 11.294, 20.668], [-17.597, 8.33, 20.621], [-8.881, 10.902, 23.081], [-7.83, 7.967, 23.081], [-6.78, 13.104, 23.081], [-12.031, 11.636, 23.081], [-10.981, 8.701, 23.081], [-9.931, 13.837, 23.081], [-15.182, 12.37, 23.081], [-14.131, 9.435, 23.081], [-13.081, 14.571, 23.081], [-17.282, 10.169, 23.081], [-16.232, 7.234, 23.081], [-10.281, 12.125, 25.644], [-9.231, 9.19, 25.644], [-8.18, 14.326, 25.644], [-13.431, 12.859, 25.644], [-12.381, 9.924, 25.644], [-11.331, 6.989, 25.644], [-16.582, 13.593, 25.644], [-15.532, 10.658, 25.644], [-14.481, 7.723, 25.644], [-7.13, 11.392, 25.644], [-17.632, 8.456, 25.644]]}, "structure_relaxed_by_DFT": {"cell_angstrom": [[0.0, 8.071, 0.0], [-11.551, 0.0, 0.0], [0.0, 0.0, 31.144]], "elements": ["O", "O", "O", "O", "O", "O", "La", "La", "Sc", "Sc", "Sc", "Sc", "La", "La", "O", "O", "O", "O", "O", "O", "O", "O", "O", "O", "O", "O", "La", "La", "Sc", "Sc", "Sc", "Sc", "La", "La", "O", "O", "O", "O", "O", "O", "O", "O", "O", "O", "O", "O", "La", "La", "Sc", "Sc", "Sc", "Sc", "La", "La", "O", "O", "O", "O", "O", "O", "O", "O", "O", "O", "O", "O", "La", "La", "Sc", "Sc", "Sc", "Sc", "La", "La", "O", "O", "O", "O", "O", "O", "Mg", "Mg", "Mg", "Mg", "Mg", "Mg", "Mg", "Mg", "Mg", "Mg", "Mg", "Mg", "Mg", "Mg", "Mg", "Mg", "Mg", "Mg", "Mg", "Mg", "Mg", "Mg", "Mg", "Mg", "Mg", "Mg", "Mg", "Mg", "Mg", "Mg", "Mg", "Mg", "Mg", "Mg", "Mg", "Mg", "Mg", "Mg", "Mg", "Mg", "Mg", "Mg", "Mg", "Mg"], "positions_angstrom": [[-2.062, 4.114, 5.5], [-7.838, 4.114, 5.5], [-2.063, 8.003, 5.502], [-7.838, 8.003, 5.502], [-11.281, 2.022, 5.806], [-5.505, 2.022, 5.806], [-3.078, 6.058, 6.321], [-8.854, 6.058, 6.321], [-6.022, 0.083, 6.372], [-0.246, 0.083, 6.372], [-6.022, 3.96, 6.371], [-0.246, 3.96, 6.371], [-3.091, 2.023, 6.149], [-8.867, 2.023, 6.149], [-5.626, 6.058, 6.53], [-11.402, 6.058, 6.53], [-4.145, 3.757, 7.514], [-9.921, 3.757, 7.514], [-4.145, 0.295, 7.516], [-9.921, 0.295, 7.516], [-1.11, 3.684, 8.126], [-6.886, 3.684, 8.126], [-1.109, 0.357, 8.128], [-6.885, 0.357, 8.128], [-2.651, 6.056, 8.607], [-8.427, 6.056, 8.607], [-5.522, 2.021, 9.157], [-11.298, 2.021, 9.157], [-2.899, 8.07, 9.166], [-8.675, 8.07, 9.166], [-2.899, 4.042, 9.165], [-8.675, 4.042, 9.165], [-0.192, 6.056, 9.18], [-5.967, 6.056, 9.18], [-3.073, 2.02, 9.693], [-8.848, 2.02, 9.693], [-4.596, 4.453, 10.339], [-10.372, 4.453, 10.339], [-4.596, 7.654, 10.339], [-10.372, 7.654, 10.339], [-1.704, 4.45, 10.855], [-7.497, 4.429, 10.887], [-1.708, 7.667, 10.863], [-7.5, 7.682, 10.888], [-0.174, 2.016, 11.527], [-5.952, 2.015, 11.499], [-3.154, 6.05, 11.932], [-8.865, 6.059, 11.972], [-5.787, 8.072, 12.056], [-0.002, 8.054, 11.997], [-5.783, 4.027, 12.048], [-0.006, 4.056, 11.987], [-2.653, 1.993, 12.038], [-8.393, 2.013, 12.086], [-5.627, 6.047, 12.556], [-11.328, 6.055, 12.501], [-3.99, 3.655, 13.086], [-9.829, 3.659, 13.171], [-3.986, 0.33, 13.074], [-9.838, 0.408, 13.214], [-1.12, 3.679, 13.73], [-6.962, 3.626, 13.774], [-1.133, 0.316, 13.742], [-6.971, 0.446, 13.761], [-2.663, 6.023, 14.286], [-8.466, 6.072, 14.347], [-5.562, 2.007, 15.027], [0.195, 2.017, 14.719], [-2.974, -0.052, 14.804], [-8.73, 0.028, 14.905], [-2.926, 3.998, 14.784], [-8.753, 4.065, 14.834], [-0.225, 6.082, 14.793], [-5.964, 6.007, 14.913], [-2.991, 1.96, 15.32], [-8.965, 2.072, 15.418], [-4.631, 4.281, 15.804], [-10.48, 4.48, 16.056], [-4.746, 7.787, 15.756], [-10.381, 7.577, 16.053], [-8.756, 10.545, 17.432], [-7.6, 7.839, 18.072], [-7.036, 12.975, 18.052], [-11.834, 11.882, 17.626], [-11.055, 8.576, 17.727], [-9.769, 14.008, 17.339], [-15.493, 12.506, 17.695], [-14.027, 9.793, 17.358], [-13.319, 14.698, 17.959], [-17.417, 10.229, 18.347], [-16.216, 7.533, 17.754], [-10.232, 12.002, 20.294], [-9.232, 9.085, 20.33], [-8.244, 14.241, 20.521], [-13.426, 12.733, 20.386], [-12.376, 9.81, 20.338], [-11.327, 6.837, 20.316], [-16.615, 13.501, 20.356], [-15.437, 10.556, 20.43], [-14.502, 7.64, 20.49], [-7.2, 11.314, 20.628], [-17.616, 8.332, 20.594], [-8.901, 10.9, 23.029], [-7.851, 7.965, 23.029], [-6.801, 13.102, 23.029], [-12.052, 11.634, 23.029], [-11.001, 8.699, 23.029], [-9.951, 13.835, 23.029], [-15.202, 12.368, 23.029], [-14.152, 9.433, 23.029], [-13.102, 14.569, 23.029], [-17.302, 10.166, 23.029], [-16.252, 7.231, 23.029], [-10.301, 12.123, 25.592], [-9.251, 9.188, 25.592], [-8.201, 14.324, 25.592], [-13.452, 12.857, 25.592], [-12.402, 9.922, 25.592], [-11.351, 6.987, 25.592], [-16.602, 13.591, 25.592], [-15.552, 10.656, 25.592], [-14.502, 7.721, 25.592], [-7.151, 11.389, 25.592], [-17.652, 8.454, 25.592]]}, "notes_on_the_results": {"warnings": ["The ceramic's top, from which the height is taken, is at its highest O, and 0.37 Å above the bare face's. Of the atoms in its outer 1 Å, 3 of 6 O have risen by 0.11 to 0.37 Å and 1 of 4 La has sunk by 0.30 Å. The rest have kept their heights within 0.1 Å."]}, "run_times": ["search of a film's placings with PET-MAD (124 atoms): 233 s on 16 vCPUs (AMD EPYC).", "r²SCAN+rVV10 relaxation of a slab, 5 runs (44 to 124 atoms): 26 to 511 s each on 16 vCPUs (AMD EPYC, Intel Xeon).", "r²SCAN+rVV10 levels of a slab (124 atoms): 51 s on 16 vCPUs (AMD EPYC)."]}